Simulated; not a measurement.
{"formula": "FrSc(SeO4)2", "space_group": "P-3", "property": "point defect", "of": {"defect": "interstitial O"}, "method": {"name": "r²SCAN supercell at one k-point, searched from several starting structures in PBEsol, corrected for its size, and set against HSE06's band edges", "program": "VASP 6.6.1, with our DFT code for the band edges and the permittivity, and pydefect 0.10.1 for the correction", "known_error": "This sort of defect wasn't checked systematically, but donors' levels deeper than 0.1 eV were 0.4 eV from measured ones on average, and anion vacancies' 0.6 eV; formation energies were 0.5 eV off for Schottky and Frenkel pairs, nearly all in halides, and a like calculation of neutral oxygen vacancies was 0.8 eV off."}, "notes": ["Charges from +2 to −2 were calculated, in a supercell of 48 atoms whose images lie 10.5 Å apart. There, at one mean-value k-point, away from Γ, VASP relaxed 20 defect structures with PBEsol, and then, with r²SCAN, the best at each charge that the defect held. A relaxation stops, often at its first step in the second functional, once it is predicted to gain under 4 meV more in the first or 8 meV in the second, and that gain is counted. One that runs out of steps may have up to 50 meV left. The size correction (after Kumagai and Oba) uses a static permittivity of 7.2 to 7.3 by axis.", "The remaining notes are on the crystal's structure and ground state.", "Nearly all the compounds of Fr from which the hull is built are copies of like elements' compounds, so a missing competing phase is likelier than usual.", "The gap in r²SCAN is typically 20 to 30% too narrow, by our tests."], "caution": "Some of these results are doubtful; see the notes after them.", "values": {"host_band_gap_eV": 6.21, "stable_charges": [2, 1, 0, -2], "transition_levels": [{"charges": "+2/+1", "above_valence_band_eV": 0.48, "below_conduction_band_eV": 5.73}, {"charges": "+1/0", "above_valence_band_eV": 1.25, "below_conduction_band_eV": 4.96}, {"charges": "0/-2", "above_valence_band_eV": 4.18, "below_conduction_band_eV": 2.04}], "formation_energy_with_fermi_level_at_valence_band_top_eV": {"+2": -0.04, "+1": 0.44, "0": 1.7, "-1": 5.98, "-2": 10.05}, "formation_energy_with_fermi_level_in_mid_gap_eV": 1.7, "growth_for_these_energies": {"chemical_potentials_from_elements_at_0_K_eV": {"O": -0.54}, "in_equilibrium_with": ["solid FrSc(SeO₃)₂ (structure by analogy)"]}, "unpaired_electrons": {"+2": 2, "+1": 1, "0": 2, "-2": 0}, "capture_of_a_carrier": {"charge_before": -2, "captures": "hole", "zero_phonon_line_eV": 4.07, "relaxation_energy_eV": 1.17, "mean_phonon_energy_meV": 57, "huang_rhys_factor": 20.5, "classical_barrier_to_nonradiative_capture_eV": 1.79, "emission_peak_if_radiative_eV": 2.9, "emission_width_at_300_K_eV": 0.68}}, "structure": {"cell": {"a": 5.263, "c": 9.144}, "sites": [["Fr", "1a", 0, 0, 0], ["Sc", "1b", 0, 0, 0.5], ["Se", "2d", "1/3", "2/3", 0.304], ["O", "2d", "1/3", "2/3", 0.1271], ["O", "6g", 0.0678, 0.3486, 0.3646]], "relaxed_in": "r²SCAN", "starting_structure": "a guess, made by putting other elements into another crystal's structure, with its cell estimated from like compounds, by learned potentials and a fit to DFT's volumes"}, "ground_state": {"method": "r²SCAN", "program": "our DFT code", "energy_above_hull_meV_per_atom": 0, "magnetic_order": "none"}, "notes_on_the_results": {"notes": ["Aligned by the mean electrostatic potential, HSE06's valence-band top lies 0.83 eV below r²SCAN's, and its conduction-band bottom 0.55 eV above r²SCAN's, whose gap is 4.83 eV with the supercell's settings. These values leave out spin–orbit coupling, which narrows the ground state's gap by 0.04 eV. Unless it is said below, a deep level stays put while those edges move, so its depth changes by that edge's shift.", "The level (0/−2) takes more than one electron at once (negative U), and there the charge −1 lies 0.11 eV higher.", "At a charge of −2, it has 1 Se at 1.69 Å. At a charge of 0, with two unpaired electrons and 96% of the atoms' spin on two O, it has 1 O at 1.23 Å, and one O atom has moved 1.7 Å towards it. At a charge of +1, with one unpaired electron and 95% of the atoms' spin on two O, it has 1 O at 1.30 Å. At a charge of +2, with two unpaired electrons and 86% of the atoms' spin on two O, it has 1 O at 1.24 Å.", "By these energies the crystal can't form from O₂ at 1000 K and 1 bar (−1.10 eV for O), so the growth that needs the least of that gas is taken, whether or not it is the best. From its element at 0 K, whatever else that would form, it costs 0.54 eV less.", "At a charge of −2 the defect can capture a hole from the valence-band top, which frees 4.07 eV. The atoms then move, by 4.0 amu^½ Å in mass-weighted distance, and give 1.17 eV to phonons, so the emission peaks at 2.90 eV. Of that relaxation, 0.36 eV is the correction for the cell's size, mostly for the ions' polarisation beyond it. The motion and its forces are only those within the cell. By the forces that set off that motion, the phonons' mean energy is 57 meV, and so the Huang–Rhys factor is 20. That makes the band 0.61 eV wide at half its height in the cold, and 0.68 eV at 300 K. The two states' parabolas cross 1.8 eV up, which is the classical barrier to capture without light. Any error in HSE06's gap passes into these energies. This capture is at the level (−1/−2), 4.07 eV above the valence-band top and 2.14 eV below the conduction-band bottom. That isn't among the levels above, since the state at a charge of −1 misses being stable by 0.11 eV where it comes nearest. In that state, with one unpaired electron and 93% of the atoms' spin on two O, it has 1 Se at 1.78 Å and 1 O at 2.16 Å. Stiff modes rule the phonons' mean energy, so the Huang–Rhys factor is a lower bound. The hole is taken from its band's edge, though by this method it first traps itself in this crystal, by 1.12 eV, which would lower the zero-phonon line by as much. In our tests in GaN, this method's emission peaks were 0.15 to 0.9 eV too low.", "At a charge of +2 at least one starting structure didn't settle, or rearranged the whole cell, and is left out.", "With the Fermi level less than 0.02 eV above the valence-band top, or less than 1.19 eV below the conduction-band bottom, its energy is below zero, so it would form until it had pushed the Fermi level back.", "The level (+2/+1) lies inside r²SCAN's own valence band, and would leave the gap if it moved with that edge to HSE06's. By this method, the last hole at a charge of +2 and +1 is bound hardly more deeply, if at all, than one that traps itself in the perfect crystal, which gains 1.12 eV with its self-interaction avoided. So it may belong or pass to the host, and those charges may not be stable. Each charge's spin was chosen at a k-point that splits degenerate levels, and in PBEsol unless another came close there, so a higher one may be the true one. Only its likeliest places were calculated, so a lower one may have been missed. Only the nearest neighbours are listed, so longer bonds may be left out. HSE06 often makes so wide a gap too narrow, by a few tenths of an eV or, in the widest, by over 2 eV, so levels may lie further from one edge or both than is given, and one just inside the true gap may be missed. The edges' error also passes into the formation energies of charged states, and of those with a shallow or localised carrier."]}, "run_times": {"this_property": ["Our DFT code, r²SCAN single point (12 atoms, 48 k-points): 10 s on 4 vCPUs (Intel Xeon).", "Our DFT code, HSE06 single point (12 atoms, 32 k-points): 19 s on 16 vCPUs (AMD EPYC).", "Our DFT code, r²SCAN single point with band energies (12 atoms, 144 k-points, bands at 4 k-points): 18 s on 4 vCPUs (Intel Xeon).", "Our DFT code, r²SCAN DFPT Γ-point phonons, permittivity and Born charges with their ground state (12 atoms, 48 k-points, 4×4×4 k-mesh for the field's response in a reduced basis, 128-point k-mesh for the sum of the electric susceptibility): 4.0 min on 16 vCPUs (Intel Xeon).", "pydefect, finite-size charge corrections, 20 runs: 1 to 3 s each on 4 vCPUs, summing to 40 s.", "Its runs, timed or not, include those on the perfect crystal, and any on an element, but not those behind its hull of competing phases."]}}